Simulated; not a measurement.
{"formula": "RhInSn", "space_group": "I4/mmm", "property": "Bader charges", "method": {"name": "r²SCAN, with Bader's analysis of the density", "program": "our DFT code", "known_error": "In our tests on over 100 crystals, our DFT code's and VASP's mean charges of an element differed by 0.01 e in the median, and by about 0.3 e at most, in perchlorates, where our DFT code's match a calculation with all the electrons."}, "notes": ["A Bader charge is not an oxidation state: in a salt it's usually smaller, and in an alloy it also counts how the atoms share the space.", "Our own script averages the atoms' charges, and gives any maximum of the density on a bond between two like atoms of a non-metal or metalloid to those atoms.", "Electrons between the atoms, as in an electride, count as an atom's unless the density has a maximum there.", "The values leave out spin–orbit coupling."], "structure": {"cell": {"a": 4.459, "c": 12.743}, "sites": [["Rh", "4e", 0, 0, 0.1238], ["In", "4c", 0, 0.5, 0], ["Sn", "4d", 0, 0.5, 0.25]], "relaxed_in": "r²SCAN", "starting_structure": "a calculated one, made by putting other elements into a structure from the Materials Project or the Crystallography Open Database and relaxing it with the learned potential PET-OMat"}, "values": {"mean_charges_e": {"Rh": -0.92, "In": 0.41, "Sn": 0.51}, "mean_basin_volumes_Å3": {"Rh": 20.6, "In": 21.3, "Sn": 21.4}}, "ground_state": {"method": "r²SCAN", "program": "our DFT code", "energy_above_hull_meV_per_atom": 48, "magnetic_order": "none"}, "run_times": {"this_property": ["Our DFT code, r²SCAN single point with Bader charges (6 atoms, 800 k-points): 13 s on 4 vCPUs (AMD EPYC)."]}}